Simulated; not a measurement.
{"formula": "SrYIrO6", "space_group": "P-31c", "property": "magnetic moments under pressure", "method": {"name": "r²SCAN, from cells of slightly less and more volume with the shape and atoms relaxed, at 0 K", "program": "dft", "known_error": "In our tests of r²SCAN on three strongly magnetic metals, the net moment's fall with pressure was within 12% of the measured one in two of them, but three times too small in YFe₂, and in 29 crystals whose d ln m/d ln V was 1 or more, another meta-GGA found no magnetic order in half, and typically differed by a factor of two in the rest."}, "notes": ["The values leave out spin–orbit coupling.", "The remaining notes are on the crystal's structure and ground state.", "Without a U, r²SCAN can turn an insulating oxide or halide with moments into a metal.", "The magnetic orders were compared without spin–orbit coupling, which is strong on Ir, and can change which is lowest.", "r²SCAN can give a metal moments that are too large, or that the real one lacks, and can choose the wrong order."], "caution": "The crystal's structure or ground state is in some doubt; see the notes after the results.", "structure": {"cell": {"a": 5.551, "c": 10.167}, "sites": [["Sr", "2b", 0, 0, 0], ["Y", "2c", "1/3", "2/3", 0.25], ["Ir", "2d", "2/3", "1/3", 0.25], ["O", "12i", 0.0463, 0.3907, 0.644]], "relaxed_in": "r²SCAN", "starting_structure": "a calculated one from the Alexandria database"}, "values": {"log_moment_slope_with_log_volume": 0.01, "hydrostatic_bulk_modulus_GPa": 71.5}, "ground_state": {"method": "r²SCAN", "program": "dft", "energy_above_hull_meV_per_atom": 116, "magnetic_order": "ferromagnetic"}, "notes_on_the_results": {"notes": ["With 2% less and more volume (steps of 0.02 in ln V), and the shape and atoms relaxed, in the same magnetic order, the pressure changes by +1.47 and −1.39 GPa, which is a bulk modulus of 71.5 GPa. Each 1% of volume changes a by 0.08% and c by 0.84%.", "The integral of the spin density's size, which is 0.23 μB per atom, changes by −0.03% when squeezed and by +0.02% when stretched, so d ln m/d ln V is 0.01. The net moment doesn't change.", "The remaining notes are on the crystal's structure and ground state.", "The Ir ions lie on a symmetry axis and, by a rough count from the net moment, may have their d level partly filled. Uniform strains that split it led to no clearly lower state, but no run started from a Jahn–Teller distortion that alternates from ion to ion. So r²SCAN could have missed a gap that needs such a distortion, or an order of the orbitals or charges."]}, "run_times": {"this_property": ["r²SCAN relaxation in a fixed cell, 5 runs (18 atoms, 405 k-points, spin-polarised): from 22 s (1 step) to 61 s (2 steps) on 16 vCPUs (Intel Xeon), summing to 3.6 min."]}}